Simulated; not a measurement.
{"material": "amorphous SiO₂/largely crystalline HfO₂ with an oxide layer of 75% Eu and 25% Ga", "family": "dipole layers between amorphous silica and largely crystalline hafnia", "design": {"dopant": "Ga", "codopant": "Eu", "share": 75}, "added_cations_1e14_per_cm2": {"Eu": 5.44, "Ga": 1.81}, "method": "Learned potentials made this structure. NEP89 quenched the two films, and PET-MAD relaxed them, and then, with every mass set to 25 u, melted the middle of the stack at 5000 K, held it at 3200 K for 4.5 ps, cooled it to 1400 K in 9 ps and then to 100 K, and relaxed it. r²SCAN in VASP at 420 eV (PAW, Γ point, dipole correction) then relaxed it for up to 12 steps, towards 0.12 eV/Å. Atoms tagged 0 stayed where the potentials put them, and those tagged 2 moved as one body. A threshold shift is the vacuum step of a blank, which is the same stack with a layer of HfO₂, less this stack's. The learned potential is poor for open 4f shells, so it melted Y in place of Eu, and only the DFT relaxation tells the two apart. There Eu is trivalent, with its 4f electrons held in the core, so their levels are left out of the gap. Our DFT code has no PAW file of Eu, Gd or Yb with 4f in the core, so VASP calculated these cells. The undoped ones are our DFT code's.", "check_against_measurements": "This method missed its check: for six elements, differences between mean shifts were 0.32 V off, where 0.25 was allowed and predicting no change gives 0.44. That supports a large change's direction, and not its size. The other quantities are unchecked. No measured shift was compared for Eu. No measured shift was compared for Ga.", "limits": "There is no silicon channel, gate metal or fixed charge, and the layer was put at the interface by hand. The potentials have no explicit long-range electrostatics. PET-MAD's energies favour large dipoles more than r²SCAN's do, so it probably exaggerates differences between layers. The slab's free faces can set its gap. The melt's height is fixed by an assumed volume for each oxide, which the added thickness mostly repeats.", "note": "This is one small glass. Its step scatters from glass to glass by 0.6 to 1.2 V, depending on the layer, so only the mean of many is a prediction. A state's shares are of its weight inside VASP's PAW spheres, and another division would give other shares.", "zero_of_the_shifts": "The blank only adds HfO₂ to HfO₂, which should shift nothing, yet its vacuum step lies 0.26 ± 0.05 V from that of the stack with no layer, for an unknown cause. So the zero of these shifts is unsure by about that much, and those from the blank were mostly more negative than the measured ones.", "threshold_shift_of_all_cells_V": {"mean": -0.338, "standard_error": 0.074, "cells": 128, "mean_from_the_stack_with_no_layer": -0.073}, "r2SCAN": {"vacuum_step_hafnia_less_silica_eV": -1.806, "slab_gap_eV": 3.924, "highest_filled_state_shares": {"Si": 0.0, "O": 0.88, "Hf": 0.04, "Ga": 0.01, "Eu": 0.07}, "lowest_empty_state_shares": {"Si": 0.0, "O": 0.13, "Hf": 0.87, "Ga": 0.0, "Eu": 0.0}, "threshold_shift_V": -0.215, "largest_force_left_eV_per_angstrom": 0.097, "dopants": {"Eu": {"effective_coordination_number": 5.18, "oxygen_bond_angstrom": 2.299, "share_of_its_oxygens_on_Si": 0.44, "share_of_its_oxygens_on_Hf": 0.63}, "Ga": {"effective_coordination_number": 3.87, "oxygen_bond_angstrom": 1.848, "share_of_its_oxygens_on_Si": 0.12, "share_of_its_oxygens_on_Hf": 0.62}}, "Si_O_Si_bridges": 42, "oxygens_on_one_Si": 12, "O_O_bonds": 0}, "structure_from_the_learned_potentials": {"cell_angstrom": [10.5, 10.5, 29.0], "elements": "Si O Si O Si O Si Si O O O Si O Si O O O Si O O O O Si O Si O O O O Si O O O O O O Si Si Si Si Si O O O O O Si O O O O O O O O O Si O O O Si Si O O O Si O Si O O Si Si O O Hf Hf O O Hf O Hf O O O O Hf Hf O Hf O Hf O O Hf O O O O O Hf O Hf O O O O Hf O O O O Hf O O Hf O O Hf Hf O O Hf O Hf Hf O Hf O O O Hf O O O Hf O O O O O O Hf Hf O O Ga Ga Eu O O Eu O O O Eu Eu O O O O O Eu Eu O", "tags": "01010000111111011111110110011001001011101000011110000010000101001101001012122112212112211222111221112121111122121111221112221212122122122212122211111111111111111111", "positions_angstrom": [[3.743, 9.258, 7.189], [8.926, 2.678, 9.968], [0.996, 9.025, 6.348], [6.435, 9.669, 12.337], [5.669, 6.847, 7.355], [3.729, 0.395, 7.403], [1.188, 6.043, 6.028], [9.689, 3.949, 5.797], [8.655, 8.433, 13.282], [2.747, 8.056, 12.267], [9.708, 3.945, 12.023], [8.679, 1.262, 9.262], [1.429, 7.445, 10.083], [4.669, 2.149, 10.087], [6.398, 7.084, 8.78], [8.742, 5.918, 13.231], [5.008, 3.488, 10.912], [8.48, 4.306, 12.973], [0.302, 4.479, 9.76], [7.236, 1.655, 12.569], [6.941, 4.251, 12.542], [0.762, 2.058, 10.932], [3.985, 4.706, 6.15], [4.024, 10.264, 17.794], [10.25, 3.263, 10.679], [5.349, 4.508, 5.224], [6.988, 3.467, 7.058], [8.286, 0.245, 10.519], [1.78, 6.639, 14.809], [10.188, 5.199, 8.463], [9.614, 4.097, 7.424], [1.874, 0.506, 12.763], [8.946, 6.193, 8.747], [3.477, 3.138, 6.388], [1.952, 5.527, 12.077], [4.702, 2.614, 8.47], [5.992, 4.698, 11.292], [8.96, 7.257, 12.249], [6.939, 0.474, 11.487], [4.295, 1.884, 7.085], [4.238, 10.174, 16.182], [2.595, 9.152, 6.04], [4.532, 5.652, 7.4], [8.241, 4.316, 5.092], [0.747, 9.041, 7.958], [5.715, 0.971, 10.527], [1.637, 7.06, 11.67], [8.07, 7.249, 10.914], [0.095, 7.358, 12.266], [8.18, 1.117, 6.053], [0.695, 7.567, 5.681], [9.844, 1.242, 8.063], [0.072, 10.287, 5.86], [0.232, 5.026, 5.211], [1.585, 10.106, 10.228], [2.716, 5.594, 5.625], [6.854, 4.629, 5.906], [5.634, 1.477, 6.273], [7.288, 1.22, 8.464], [3.664, 4.755, 14.828], [9.772, 1.103, 6.411], [7.466, 1.87, 14.169], [5.046, 8.304, 6.853], [3.22, 8.6, 8.582], [7.071, 4.926, 10.075], [7.604, 6.36, 9.602], [6.85, 6.189, 6.416], [1.724, 8.817, 9.257], [0.929, 5.877, 7.639], [10.278, 2.436, 5.613], [1.889, 0.902, 11.206], [7.044, 1.832, 6.968], [6.483, 0.351, 19.069], [3.059, 3.174, 21.896], [0.031, 1.309, 18.128], [1.81, 6.666, 23.482], [5.913, 4.92, 23.906], [7.977, 0.398, 14.683], [4.687, 10.188, 19.572], [0.663, 4.917, 23.908], [1.81, 3.168, 23.482], [9.628, 3.619, 18.204], [8.308, 3.168, 21.896], [4.067, 6.275, 17.908], [9.012, 10.088, 18.023], [9.722, 8.416, 22.378], [7.06, 3.168, 23.482], [9.115, 1.87, 16.625], [2.984, 3.131, 19.769], [0.666, 8.417, 23.902], [4.472, 8.42, 22.378], [5.587, 10.17, 22.092], [4.365, 4.922, 20.186], [5.517, 4.665, 18.35], [9.543, 8.426, 20.183], [0.665, 1.419, 23.905], [8.307, 6.671, 21.895], [4.182, 1.476, 20.278], [9.436, 5.354, 15.82], [7.079, 9.034, 14.494], [3.106, 4.922, 23.854], [8.116, 6.815, 19.875], [0.336, 6.665, 22.092], [5.489, 7.779, 14.204], [4.129, 8.338, 20.215], [1.093, 10.165, 18.519], [8.131, 10.002, 19.808], [9.194, 6.703, 18.111], [0.338, 3.169, 22.092], [3.056, 10.168, 21.894], [9.141, 1.465, 19.998], [9.723, 4.916, 22.379], [1.259, 4.372, 17.019], [6.807, 2.997, 18.383], [0.079, 8.648, 17.995], [1.873, 4.928, 19.836], [8.357, 1.422, 23.854], [1.809, 10.167, 23.479], [0.38, 5.231, 18.57], [9.54, 5.041, 20.276], [6.924, 8.352, 19.741], [9.723, 1.419, 22.378], [5.914, 1.418, 23.907], [7.058, 6.669, 23.481], [8.287, 3.396, 19.677], [3.107, 8.418, 23.852], [3.135, 6.613, 19.63], [3.107, 1.42, 23.847], [8.102, 7.861, 15.757], [8.354, 4.92, 23.85], [4.472, 4.92, 22.379], [7.018, 5.147, 19.681], [8.358, 8.419, 23.854], [8.307, 10.17, 21.897], [10.206, 3.449, 15.899], [5.586, 3.169, 22.093], [3.057, 6.669, 21.895], [5.915, 8.421, 23.905], [1.114, 3.61, 14.456], [0.334, 10.168, 22.092], [3.99, 3.334, 17.994], [4.475, 1.418, 22.376], [7.061, 10.169, 23.483], [5.586, 6.671, 22.091], [5.248, 6.07, 11.574], [8.02, 6.247, 16.599], [2.098, 5.064, 13.842], [2.929, 3.077, 16.04], [8.616, 3.185, 14.2], [3.286, 8.999, 15.598], [4.86, 8.019, 12.155], [1.074, 1.685, 16.341], [1.375, 7.139, 18.606], [3.588, 0.998, 15.492], [3.923, 6.8, 15.645], [10.223, 7.232, 14.785], [6.372, 2.316, 15.236], [6.38, 5.607, 16.825], [1.368, 2.285, 19.226], [3.243, 1.571, 10.575], [5.833, 9.959, 15.97], [7.113, 1.188, 16.949], [1.673, 10.484, 14.867], [0.362, 8.906, 16.032]]}, "structure_after_r2SCAN": {"cell_angstrom": [10.5, 10.5, 29.0], "elements": "Si O Si O Si O Si Si O O O Si O Si O O O Si O O O O Si O Si O O O O Si O O O O O O Si Si Si Si Si O O O O O Si O O O O O O O O O Si O O O Si Si O O O Si O Si O O Si Si O O Hf Hf O O Hf O Hf O O O O Hf Hf O Hf O Hf O O Hf O O O O O Hf O Hf O O O O Hf O O O O Hf O O Hf O O Hf Hf O O Hf O Hf Hf O Hf O O O Hf O O O Hf O O O O O O Hf Hf O O Ga Ga Eu O O Eu O O O Eu Eu O O O O O Eu Eu O", "tags": "01010000111111011111110110011001001011101000011110000010000101001101001012122112212112211222111221112121111122121111221112221212122122122212122211111111111111111111", "positions_angstrom": [[3.743, 9.258, 7.189], [8.9, 2.756, 9.904], [0.996, 9.025, 6.348], [6.471, 9.949, 12.406], [5.669, 6.847, 7.355], [3.729, 0.395, 7.403], [1.188, 6.043, 6.028], [9.689, 3.949, 5.797], [8.576, 8.613, 13.24], [2.774, 8.223, 12.154], [9.653, 4.005, 11.981], [8.684, 1.311, 9.248], [1.373, 7.508, 10.052], [4.669, 2.259, 10.101], [6.398, 7.084, 8.78], [8.824, 6.097, 13.146], [4.986, 3.615, 10.916], [8.492, 4.505, 12.95], [0.323, 4.508, 9.759], [7.388, 1.896, 12.538], [6.926, 4.445, 12.603], [0.722, 2.095, 10.877], [3.985, 4.706, 6.15], [4.127, 10.878, 17.775], [10.215, 3.311, 10.658], [5.349, 4.508, 5.224], [6.988, 3.467, 7.058], [8.325, 0.338, 10.544], [1.825, 7.01, 14.761], [10.188, 5.199, 8.463], [9.614, 4.097, 7.424], [1.842, 0.62, 12.73], [8.946, 6.193, 8.747], [3.477, 3.138, 6.388], [1.867, 5.708, 12.082], [4.702, 2.614, 8.47], [5.977, 4.815, 11.322], [8.972, 7.464, 12.207], [7.01, 0.692, 11.508], [4.295, 1.884, 7.085], [4.237, 10.589, 16.168], [2.595, 9.152, 6.04], [4.532, 5.652, 7.4], [8.241, 4.316, 5.092], [0.747, 9.041, 7.958], [5.769, 1.146, 10.562], [1.615, 7.236, 11.647], [8.079, 7.384, 10.869], [0.099, 7.662, 12.239], [8.18, 1.117, 6.053], [0.695, 7.567, 5.681], [9.844, 1.242, 8.063], [0.072, 10.287, 5.86], [0.232, 5.026, 5.211], [1.627, 10.177, 10.185], [2.716, 5.594, 5.625], [6.854, 4.629, 5.906], [5.634, 1.477, 6.273], [7.288, 1.22, 8.464], [3.702, 5.106, 14.818], [9.772, 1.103, 6.411], [7.54, 2.147, 14.147], [5.046, 8.304, 6.853], [3.22, 8.6, 8.582], [7.101, 4.994, 10.137], [7.621, 6.414, 9.612], [6.85, 6.189, 6.416], [1.726, 8.863, 9.246], [0.929, 5.877, 7.639], [10.278, 2.436, 5.613], [1.882, 0.98, 11.165], [7.044, 1.832, 6.968], [6.465, 0.874, 19.183], [3.055, 3.77, 21.9], [0.044, 1.801, 18.198], [1.806, 7.262, 23.486], [5.909, 5.516, 23.91], [8.054, 0.696, 14.707], [4.639, 10.781, 19.601], [0.66, 5.512, 23.913], [1.807, 3.764, 23.486], [9.65, 4.133, 18.242], [8.304, 3.763, 21.901], [4.09, 6.788, 17.988], [9.017, 10.597, 18.078], [9.718, 9.012, 22.382], [7.056, 3.764, 23.487], [9.102, 2.35, 16.711], [2.982, 3.703, 19.801], [0.662, 9.012, 23.907], [4.469, 9.016, 22.382], [5.584, 10.766, 22.097], [4.377, 5.496, 20.236], [5.526, 5.207, 18.429], [9.56, 8.973, 20.207], [0.662, 2.014, 23.909], [8.303, 7.267, 21.9], [4.183, 2.07, 20.305], [9.375, 5.737, 15.828], [7.06, 9.375, 14.457], [3.103, 5.517, 23.858], [8.168, 7.348, 19.882], [0.332, 7.26, 22.097], [5.494, 8.111, 14.16], [4.121, 8.926, 20.218], [1.107, 10.659, 18.525], [8.122, 10.528, 19.844], [9.22, 7.203, 18.099], [0.334, 3.764, 22.096], [3.053, 10.763, 21.899], [9.157, 2.012, 20.033], [9.719, 5.512, 22.383], [1.246, 4.88, 17.03], [6.821, 3.532, 18.432], [0.065, 9.144, 18.044], [1.897, 5.478, 19.833], [8.354, 2.018, 23.858], [1.805, 10.762, 23.484], [0.404, 5.746, 18.578], [9.564, 5.606, 20.288], [6.976, 8.862, 19.739], [9.719, 2.015, 22.383], [5.911, 2.014, 23.912], [7.055, 7.265, 23.485], [8.305, 3.942, 19.683], [3.104, 9.014, 23.857], [3.132, 7.18, 19.659], [3.103, 2.016, 23.852], [8.07, 8.283, 15.764], [8.35, 5.515, 23.855], [4.469, 5.515, 22.383], [7.054, 5.703, 19.693], [8.354, 9.015, 23.858], [8.303, 10.766, 21.901], [10.2, 3.879, 15.936], [5.583, 3.765, 22.098], [3.054, 7.265, 21.9], [5.912, 9.017, 23.909], [1.103, 3.97, 14.507], [0.33, 10.763, 22.097], [4.022, 3.88, 18.066], [4.471, 2.014, 22.381], [7.057, 10.764, 23.488], [5.582, 7.266, 22.095], [5.241, 6.2, 11.554], [7.996, 6.68, 16.61], [2.123, 5.388, 13.86], [2.962, 3.472, 16.109], [8.669, 3.46, 14.233], [3.249, 9.391, 15.718], [4.91, 8.229, 12.039], [1.048, 2.146, 16.42], [1.37, 7.672, 18.666], [3.575, 1.381, 15.43], [3.994, 7.185, 15.658], [10.234, 7.6, 14.776], [6.381, 2.609, 15.14], [6.328, 6.091, 16.843], [1.402, 2.809, 19.246], [3.253, 1.655, 10.583], [5.811, 10.312, 15.899], [7.084, 1.609, 16.985], [1.6, 10.874, 14.903], [0.333, 9.286, 16.09]]}, "run_times": ["melt and quench of 2 cells with the learned potential PET-MAD, 64 runs (164 atoms): 2,820 to 4,438 s each on 4 vCPUs (AMD EPYC, Intel Xeon).", "r²SCAN relaxation in VASP, 128 runs (164 atoms): 998 to 4,667 s each on 16 vCPUs (AMD EPYC, Intel Xeon).", "HSE06 single point in VASP, 4 runs (164 atoms): 1,735 to 1,908 s each on 16 vCPUs (AMD EPYC, Intel Xeon)."]}